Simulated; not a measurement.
{"formula": "Ho3Cu3Sb4", "space_group": "I-43d", "property": "effective masses", "method": {"name": "r²SCAN without spin–orbit coupling or phonons, as the bare bands' conductivity masses, averaged over each edge's carriers at 300 K", "program": "Our DFT code and BoltzTraP2 26.3.1", "known_error": "We have no test with 4f electrons in the core, and in our tests against HSE06 with spin–orbit coupling, r²SCAN's mean masses were 8% off for the electrons of 12 semiconductors and 13% off for the holes of nine, which were mostly too light."}, "notes": ["The distance to the next band is the least at one k-point, among the states within 0.1 eV of the edge.", "Spin–orbit coupling on its heavy atoms can change the masses markedly.", "Real 4f levels, which are left out, can lie within the gap, and then take the place of a band edge.", "Spin–orbit coupling splits a degenerate valence top, and in our tests on nine cubic crystals made the holes' density-of-states mass 1.8 times lighter.", "Coordinates of k are in the reciprocal axes of the conventional cell.", "The remaining notes are on the crystal's structure and ground state.", "Ho is calculated as trivalent, with its 4f electrons held in the core, so their moment and levels are left out. Its PAW file is pslibrary's, regenerated with an added f projector that was set by agreement with VASP.", "With spin–orbit coupling a gap in r²SCAN is usually too narrow, so it needn't be nearer the real one than the gap without.", "The ground state's values with spin–orbit coupling are our DFT code's without it, plus the changes that VASP finds in r²SCAN, since our DFT code can't add it with our PAW files that hold 4f electrons in the core."], "caution": "The crystal's structure or ground state is in some doubt; see the notes after the results.", "values": {"electron_mass_mₑ": 0.27, "electron_density_of_states_mass_mₑ": 0.41, "effective_density_of_conduction_states_at_300_K_per_cm3": 6.6e+18, "conduction_bottom_at": "Γ", "distance_to_the_next_conduction_band_eV": 0.0, "hole_mass_mₑ": 0.89, "hole_density_of_states_mass_mₑ": 4.0, "effective_density_of_valence_states_at_300_K_per_cm3": 2e+20, "valence_top_at": "near k = (0.23, 0.01, 0)", "distance_to_the_next_valence_band_eV": 0.0}, "structure": {"cell": {"a": 9.512}, "sites": [["Ho", "12a", 0.375, 0, 0.25], ["Cu", "12b", 0.875, 0, 0.25], ["Sb", "16c", 0.0788, 0.0788, 0.0788]], "relaxed_in": "r²SCAN", "starting_structure": "a calculated one from the Materials Project"}, "ground_state": {"method": "r²SCAN", "program": "our DFT code", "energy_above_hull_meV_per_atom": 0, "magnetic_order_without_4f_moments": "none"}, "notes_on_the_results": {"notes": ["Two bands meet at the conduction bottom, to within 5 meV.", "Two bands meet at the valence top, to within 5 meV.", "The remaining notes are on the crystal's structure and ground state.", "The ground state's band edges weren't searched for again with spin–orbit coupling, so its gap with that may be too wide.", "Without spin–orbit coupling, a narrow gap in r²SCAN of a compound of Sb, Te, Hg or Tl can be too wide as well as too narrow."]}, "run_times": {"this_property": ["Our DFT code, r²SCAN single point with band energies (20 atoms, 4×4×4 k-mesh, bands at 10 k-points): 40 s on 4 vCPUs (AMD EPYC).", "Our DFT code, r²SCAN single point with band energies, 5 runs (20 atoms, 4×4×4 k-mesh): from 27 s (bands at 58 k-points) to 3.0 min (bands at 320 k-points) on 16 vCPUs, summing to 6.9 min.", "Our DFT code, r²SCAN single point with band energies (20 atoms, 4×4×4 k-mesh, bands at 1 k-point): 23 s on 4 vCPUs (AMD EPYC).", "BoltzTraP2, band interpolation and Boltzmann transport (20 atoms, 5 bands, 262 irreducible k-points): 6 s on 4 vCPUs (AMD EPYC).", "Together these used 1.9 vCPU-hours."]}}